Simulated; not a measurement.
{"formula": "Cu2MgO3", "space_group": "Pmmn", "property": "barrier to an ion's migration", "of": {"ion": "Mg", "charge": 2, "mechanism": "vacancy", "path": "the easiest"}, "method": {"name": "r²SCAN in a supercell, on paths from nudged elastic bands in the learned potential PET-OMat", "program": "The DFT code, with UPET 0.3.1 and ASE 3.30 for the paths", "known_error": "For doubly charged ions in magnets we have compared only two barriers with measurements, and r²SCAN+U was within the measured range for Co in CoO, and 0.4 eV above it for Ni in NiO, where half of that came from a saddle that ended in a higher electronic state."}, "notes": ["The barrier is the least energy, above the lowest form of one isolated vacancy, at which the hops that were found join into an endless path. The energy to make the vacancy, its binding to other defects, and zero-point motion are left out.", "The supercell has 72 atoms and repeats every 8.0 Å, with the crystal's lattice held. The vacancy is made by removing Mg²⁺, against a uniform background charge, so no polaron goes with it.", "The potential's own figures and the size corrections come from structures that the learned potential PET-OMat relaxed and DFT didn't. The potential was trained on PBE, and has no notion of charge.", "Each energy has its own size correction, for the strain between the defect and its periodic copies, which the potential finds in a cell of 288 atoms. By a sum over point charges, the charge's interaction with its copies makes the barrier too high by about 0.9 eV divided by the static permittivity, which wasn't calculated.", "The search follows a limited number of forms and hops, and can miss a lower path.", "Fixed settings of the search for hops, unless a run says otherwise: BFGS relaxes the defect's forms to 0.015 eV/Å or for 150 steps, whichever comes first. Each hop is first relaxed halfway along, in up to 5 of the roomiest ways past the atoms in between. Only hops that may bear on a barrier, and a few more, get a band, by one of those ways. Another way gets one only if its middle lies below that band's top, so a lower way can be missed. A band starts with 5 to 9 images between its ends, and has springs of 1 eV/Å² and the improved tangent. FIRE moves it to 0.3 eV/Å or for 25 steps, and then, with its top image climbing and looser limits for the others, to 0.04 eV/Å or for 80 steps. A band that passes a resting place is split there. A top image that hasn't settled is then moved on its own, by BFGS. A hop is given up if its ends relax to other places, if over 0.12 eV/Å is left on its top image, or if an atom jumps over 2.2 Å between images. In a larger cell BFGS relaxes each form and saddle to 0.01 eV/Å or for 110 steps, with a saddle kept from moving along its unstable mode, or along its band if none is found. It counts as lost there if its fastest atom's distance to one of its 4 nearest neighbours changes by over 0.3 Å. Any band still running 120 minutes into the search is stopped, and so is any relaxation at 180 minutes.", "Fixed settings of the denser bands in PET-OMat: up to 12 hops that still have no saddle, and may decide the easiest path or the barrier that was asked for, get such bands from two starts, and keep the lower. Those have 7 to 35 images between their ends, whatever number the run has set, and springs of 5 eV/Å². FIRE moves them whole for up to 250 steps, and only then do their top images climb, by BFGS. They are given up 220 minutes into the search, and in this potential the search's other two limits on time are 180 minutes longer than usual.", "Fixed settings of DFT's correction of a hop: it takes up to 10 quasi-Newton steps, which start from the potential's force constants and move no atom over 0.2 Å. They end once the next is predicted to change the energy by under 0.02 eV, or 0.06 after the last that is allowed, and that change is added. A saddle whose first forces reach 0.15 eV/Å (rms) is also tested by a step off it, if any step is left.", "The remaining notes are on the crystal's structure and ground state.", "r²SCAN can choose the wrong magnetic order, or give one to a crystal that really has none."], "caution": "Some of these results are doubtful; see the notes after them.", "structure": {"origin_choice": 2, "cell": {"a": 4.001, "b": 9.383, "c": 3.184}, "sites": [["Cu", "4e", 0.25, 0.5868, 0.1646], ["Mg", "2a", 0.25, 0.25, 0.3815], ["O", "2b", 0.25, 0.75, 0.5233], ["O", "4e", 0.25, 0.097, 0.8897]], "relaxed_in": "r²SCAN", "starting_structure": "a measured one from the Crystallography Open Database"}, "values": {"barrier_eV": 1.4, "path_crosses_the_crystal": "along c", "hops_calculated_in_DFT": [{"between": "two Mg sites", "length_Å": 3.18, "direction": "along c", "saddle_above_the_lowest_form_eV": 1.4}], "neighbours_of_the_moving_ion": {"at_the_limiting_saddle": "2 O at 1.88 Å, 2 more O at 2.21 Å and 4 Cu at 2.60 Å", "nearest_other_atom_there": "O at 2.67 Å", "nearest_O_there_had_they_not_moved": "1.44 Å", "nearest_O_when_it_is_on_its_lattice_site": "6 at 2.02 to 2.16 Å"}, "size_correction_in_the_barrier_eV": -0.15, "by_the_learned_potential_alone": {"barrier_eV": 1.21, "energies_along_the_limiting_hop_without_size_correction_eV": [0.0, 0.58, 1.17, 1.36, 0.98, 0.35, 0.0], "limiting_hop_bows_by_Å": 0.0}}, "ground_state": {"method": "r²SCAN", "program": "dft", "energy_above_hull_meV_per_atom": 35, "magnetic_order": "antiferromagnetic"}, "notes_on_the_results": {"notes": ["The supercell's net moment is 0.0 μB with the vacancy at rest, and 0.0 at the saddle. Each was started from one pattern of spins, and other states of the spins or orbitals, which weren't searched, could shift the barrier.", "On the potential's vacancy and saddle, r²SCAN found forces of 0.16 eV/Å (rms). Relaxing them in r²SCAN moved atoms by up to 0.04 Å. That took 1 step for the vacancy and 1 step for the saddle.", "Of 4 candidate hops, the potential has a finished band for each. With no correction for the cell's size, it has the limiting hop's top at 1.36 eV. The lowest hops that this calculation left to the potential are one of 4.00 Å along a, with its top at 3.88 eV; one of 5.16 Å along ⟨221⟩, at 4.09 eV; one of 5.11 Å along ⟨101⟩, at 4.44 eV.", "By the potential alone, on structures that it relaxed and with its size corrections, joining hops into one network in the ac plane takes 2.7 eV more than its own easiest path. The network's highest saddle has no such correction, and can be 0.2 eV off, or more if it was lost in the larger cell by sliding towards a lower way.", "Joining hops into one network in all three directions takes 4.59 eV, by a calculation that rests partly on structures which only the potential relaxed. The search tries no hop longer than 5.5 Å, and the 4.59 eV hop is nearly that long, so it may have missed a lower path.", "To the potential this lattice is squeezed, with a mean pressure of 4.8 GPa, which can shift its own values. PET-OMat takes no spins as input, and learned mostly from parallel ones.", "In the supercell the potential has 1.36 eV for the saddle that limits its own easiest path, and on the same structures, with no atom moved, a second potential, MACE-MPA-0, has 1.35 eV.", "The remaining notes are on the crystal's structure and ground state.", "Without a U, the gap in r²SCAN of a compound with moments on an open d shell can be several times too narrow."]}, "run_times": {"this_property": ["The learned potential PET-OMat, relaxations and nudged elastic bands for a vacancy's hops, then single points of the smaller cell in MACE-MPA-0 (71 atoms, at least 4 paths, minima and saddles relaxed again with 287 atoms): 22 min on 16 vCPUs (AMD EPYC).", "The learned potential PET-OMat, finite-difference Hessian to precondition DFT's steps, 2 runs (71 atoms): 33 s each on 4 vCPUs.", "r²SCAN single point, 5 runs (71 atoms, 1 k-point, spin-polarised, charged cell): 38 to 53 s each on 4 vCPUs (AMD EPYC), summing to 3.8 min.", "Together these used 6.2 vCPU-hours."]}}